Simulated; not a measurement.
{"material": "amorphous Si₁₆Se₇₃Te₁₁", "nominal_atomic_percent": {"Se": 73.0, "Si": 16.0, "Te": 11.0}, "how_its_cells_were_made": "A learned potential (a NEP) cooled 6 melts of about 100 atoms (starting temperature 1200 K) at 0.7 K/ps, under 0.3 GPa, and another, PET-MAD, annealed them. VASP, in r²SCAN+rVV10 without spin, then relaxed each glass's atoms and volume at 0 K. The melts were cooled under a load, which was chosen to bring six trial glasses near their measured densities. So fast a quench leaves more disorder than a real glass has, and the composition may really crystallise or unmix.", "cell": "Number 2 of 6. One cell's values scatter about the glass's.", "atoms_in_the_cell": {"Se": 73, "Si": 16, "Te": 11}, "structure": {"method": "A learned potential's quench, last relaxed in r²SCAN+rVV10 by our DFT code.", "cubic_cell_side_angstrom": 14.535, "positions_angstrom": {"Se": [[7.61, 3.74, 9.94], [1.19, 9.74, 14.46], [3.38, 0.97, 10.3], [13.4, 11.2, 3.11], [10.84, 5.36, 11.18], [13.32, 8.23, 13.63], [14.06, 1.88, 12.92], [9.7, 12.06, 3.79], [12.51, 13.3, 11.04], [0.41, 8.76, 6.11], [12.73, 11.1, 11.96], [4.05, 7.66, 11.37], [7.54, 6.72, 12.29], [8.01, 11.58, 13.71], [3.13, 3.18, 10.96], [0.79, 9.6, 10.34], [0.08, 14.04, 10.35], [12.34, 4.06, 0.63], [10.86, 0.7, 0.33], [6.66, 14.35, 9.19], [2.12, 3.8, 0.31], [9.58, 4.01, 3.26], [7.16, 6.34, 7.05], [13.45, 3.47, 9.3], [5.78, 2.65, 1.18], [12.75, 11.1, 7.54], [8.74, 3.15, 13.2], [7.3, 9.0, 9.85], [8.8, 0.17, 6.53], [11.09, 8.11, 5.77], [3.04, 0.55, 14.09], [10.42, 4.59, 7.51], [4.9, 1.26, 8.52], [8.43, 1.11, 3.32], [3.88, 9.18, 8.2], [6.59, 0.64, 0.13], [2.72, 6.84, 0.25], [2.69, 10.24, 3.97], [1.87, 12.1, 7.64], [1.57, 6.65, 2.3], [5.03, 5.36, 2.19], [1.38, 6.33, 9.13], [3.12, 6.09, 5.56], [6.71, 8.62, 0.93], [4.98, 12.56, 12.15], [6.46, 5.18, 4.11], [2.88, 11.82, 11.61], [10.62, 1.63, 10.21], [3.53, 9.06, 0.44], [11.99, 0.11, 4.21], [11.88, 4.0, 2.97], [14.43, 1.05, 1.76], [0.32, 12.34, 4.6], [5.46, 5.82, 8.65], [5.38, 0.4, 4.04], [4.85, 11.93, 1.53], [0.45, 13.96, 8.04], [9.07, 12.09, 11.62], [9.13, 6.5, 8.29], [7.19, 0.33, 11.43], [4.96, 3.5, 12.42], [6.03, 10.57, 13.03], [2.39, 3.16, 3.83], [12.36, 7.62, 8.93], [11.7, 13.04, 0.62], [14.2, 4.89, 5.77], [10.87, 7.65, 14.33], [6.97, 10.64, 8.13], [9.11, 10.97, 7.23], [2.27, 2.89, 7.62], [5.97, 11.9, 5.1], [14.11, 6.56, 12.2], [3.19, 14.02, 3.99]], "Si": [[1.16, 1.76, 14.52], [11.72, 12.78, 2.92], [8.59, 2.1, 11.16], [1.89, 4.11, 5.89], [14.3, 7.58, 10.14], [5.31, 7.93, 9.48], [8.64, 4.85, 11.65], [0.21, 11.03, 6.48], [12.84, 1.84, 0.33], [3.99, 2.64, 14.26], [2.5, 8.22, 9.77], [9.73, 14.25, 4.52], [12.88, 8.87, 7.06], [4.14, 11.96, 3.68], [3.05, 5.28, 3.45], [11.19, 3.79, 9.54]], "Te": [[1.34, 12.11, 13.66], [11.8, 7.52, 3.41], [10.59, 10.17, 10.94], [13.15, 2.87, 6.85], [9.94, 13.17, 8.22], [8.04, 6.63, 0.41], [6.79, 13.68, 2.22], [4.56, 8.59, 3.22], [8.7, 6.49, 3.54], [6.3, 9.36, 5.28], [10.78, 9.42, 1.55]]}}, "density": {"method": "The volume that VASP's r²SCAN+rVV10 gave after the learned potential's quench.", "known_error": "It was about 4% under the measured density in 32 chalcogenide glasses and films.", "g_per_cm3": 4.12}, "thermal_conductivity": {"method": "Calculated by the harmonic theory of Allen and Feldman, in r²SCAN+rVV10 without spin, by our plane-wave PAW DFT code. That relaxed the cell's atoms again at its volume, to 0.003 eV/Å, and found its force constants by perturbation theory, at 300 eV and Γ. They were interpolated to 4×4×4 wavevectors. The long-ranged forces of the Born charges are left out in this cell, where the filled and empty levels at that k-point, which may be a defect's, lie within 0.5 eV, and the levels there are smeared by 0.05 eV. A mode's diffusivity sums its couplings to the others by the heat flux, and we gave that sum's delta function a Gaussian's standard deviation of 0.39 meV, which is four spacings of the lower half of the modes. The modes have Bose–Einstein statistics, and the structure is frozen at every temperature. Anharmonicity, the long free paths of sound waves, any electrons' heat and a film's interfaces are left out.", "known_error": "It usually reads low, and it failed its check on changes. For about 35 chalcogenide glasses and films at room temperature, it gave a median of about 0.75 of the measured value, and 0.6 to 1.15 for eight in ten. Most bulk selenides read about 0.7, as did Ge₂Sb₂Te₅, the best-measured film, while one laboratory's films and two Te-rich glasses mostly read high. It followed the changes among bulk Ge–Ga–Se glasses, but among like tellurides it did worse than assuming none. Other temperatures are unchecked, and many such glasses soften or crystallise below 600 K.", "at_300_k_w_per_m_k": 0.129, "along_x_y_and_z_at_300_k_w_per_m_k": [0.166, 0.106, 0.115], "by_temperature_w_per_m_k": {"100 K": 0.12, "150 K": 0.125, "200 K": 0.127, "250 K": 0.128, "300 K": 0.129, "400 K": 0.129, "500 K": 0.13, "600 K": 0.13}}, "run_times": ["r²SCAN+rVV10 relaxation, perturbation theory and Allen–Feldman sums in our DFT code (100 atoms): 870 s on 16 vCPUs (AMD EPYC)."]}